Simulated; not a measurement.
{"formula": "Cs2HgCl4", "space_group": "Pnma", "property": "relaxed structure and formation energy", "method": {"name": "r²SCAN+rVV10", "program": "dft"}, "notes": ["The values with spin–orbit coupling rest on a further run, with no atom moved. All the others leave it out.", "The hull is built from a list of measured and predicted phases of these elements, in the same method. Most of those were relaxed by a learned potential and then loosely by DFT, which in a few left the potential's cell as it was.", "A label such as Cs1 counts that element's sites, in the structure's order.", "The formation energy is relative to bcc Cs, solid Hg and Cl₂ molecules.", "The gap of a halide in r²SCAN+rVV10 is typically 25 to 35% too narrow, by our tests."], "structure": {"cell": {"a": 9.869, "b": 7.432, "c": 13.136}, "sites": [["Cs", "4c", 0.0186, 0.25, 0.1713], ["Cs", "4c", 0.3849, 0.25, 0.9145], ["Hg", "4c", 0.2877, 0.25, 0.577], ["Cl", "4c", 0.0351, 0.25, 0.9024], ["Cl", "4c", 0.1777, 0.25, 0.4036], ["Cl", "8d", 0.1729, 0.5171, 0.6544]], "relaxed_in": "r²SCAN+rVV10", "before_relaxation": {"source": "a calculated one from the Materials Project", "space_group": "P2_12_12_1", "cell": {"a": 7.591, "b": 9.927, "c": 13.749}, "sites": [["Cs", "4a", 0.0077, 0.135, 0.0724], ["Cs", "4a", 0.0076, 0.2664, 0.6797], ["Hg", "4a", 0.0069, 0.5397, 0.0748], ["Cl", "4a", 0.0055, 0.4295, 0.9069], ["Cl", "4a", 0.039, 0.7863, 0.0807], ["Cl", "4a", 0.232, 0.5803, 0.6506], ["Cl", "4a", 0.2446, 0.0684, 0.8475]]}}, "values": {"formation_energy_eV_per_atom": -1.728, "energy_above_hull_meV_per_atom": 17, "cohesive_energy_eV_per_atom": 2.81, "band_gap_eV": 3.35, "gap_is_direct": true, "least_direct_gap_eV": 3.35, "density_g_per_cm3": 4.19, "volume_Å3_per_atom": 34.41, "magnetic_order": "none", "formation_energy_with_spin_orbit_eV_per_atom": -1.729, "band_gap_with_spin_orbit_eV": 3.33, "least_direct_gap_with_spin_orbit_eV": 3.33, "dimensions_of_bonding": 3, "is_polar": false, "nearest_neighbours_Å": {"Hg–Cl": 2.46, "Cs–Cl": 3.43}, "neighbours": {"Cs1": "9 Cl at 3.43 to 3.88 Å", "Cs2": "8 Cl at 3.46 to 3.77 Å [3 more Cl at 4.42 to 4.47 Å]", "Hg": "4 Cl (1 at 2.46, 2 at 2.50 and 1 at 2.52 Å) [HgCl₄ tetrahedron, angles 100 to 122°]", "Cl1": "1 Hg at 2.46 Å and 4 Cs (1 at 3.46, 1 at 3.54 and 2 at 3.88 Å)", "Cl2": "1 Hg at 2.52 Å and 5 Cs at 3.43 to 3.77 Å", "Cl3": "1 Hg at 2.50 Å and 4 Cs at 3.44 to 3.64 Å"}, "shortest_distances_of_other_pairs_Å": {"Cs–Hg": 3.98}, "lowest_mixture_of_other_formulas": [{"formula": "Cs3Hg2Cl7", "space_group": "I4/mmm", "share_of_atoms": 0.857, "formation_energy_eV_per_atom": -1.645, "structure_is_from": "Alexandria"}, {"formula": "CsCl", "space_group": "Pm-3m", "share_of_atoms": 0.143, "formation_energy_eV_per_atom": -2.341, "structure_is_from": "the Materials Project"}], "energy_above_that_mixture_meV_per_atom": 16}, "measured": ["Measured: volume 35.14 Å³/atom (diffraction).", "Measured: volume 35.38 Å³/atom (diffraction)."], "notes_on_the_results": {"notes": ["DFT reaches this structure both by itself and after a learned potential has taken the relaxation's first steps. No distortion of lower symmetry was looked for, except any that an order of spins or orbitals brings, so the crystal may be unstable against one.", "The crystal's relaxation began in space group P2_12_12_1 with 28 atoms in the primitive cell, and ended within 0.03 Å of the higher symmetry of space group Pnma.", "The crystal lies 17 meV per atom above another structure of this formula, one built by analogy with a form of Cs₂CdCl₄, in space group I4/mmm. That structure has a formation energy of −1.745 eV per atom and 34.4 Å³ per atom, and is listed with 7 atoms in its primitive cell. On its own mesh of k-points, that structure's gap is 2.1 eV in r²SCAN+rVV10.", "No moments survive from a start with parallel spins.", "The band gap is direct, at Γ."], "on_the_method": {"known_error": "On compounds with a large volume per atom in our tests, it missed measured formation enthalpies by 0.06 eV per atom and volumes by 1.7% on average. Its competing phases and elements may have used any of our builds. Put on one zero, their energies agreed within 0.13 meV per atom in nine of ten, but about one magnetic run in fifty ended in another state."}}, "run_times": {"relaxation_and_ground_state": ["r²SCAN+rVV10 single point, 2 runs (28 atoms, 12 k-points, spin-polarised): 22 to 24 s each on 16 vCPUs (AMD EPYC).", "r²SCAN+rVV10 single point (28 atoms, 8 k-points): 21 s on 4 vCPUs (AMD EPYC).", "r²SCAN+rVV10 relaxation, 4 runs (28 atoms): from 15 s (12 k-points, 2 steps) to 31 s (54 k-points, 2 steps) on 16 vCPUs (AMD EPYC), summing to 94 s.", "r²SCAN+rVV10 single point with band energies, 2 runs (28 atoms, 12 k-points): 15 s (bands at 4 k-points) and 45 s (bands at 47 k-points) on 16 vCPUs (AMD EPYC).", "r²SCAN+rVV10+SOC single point with band energies (28 atoms, 8 k-points, bands at 11 k-points): 49 s on 16 vCPUs (AMD EPYC).", "Together these used 68 vCPU-minutes."]}}